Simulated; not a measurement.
{"formula": "HfMnAl2", "space_group": "P4/mmm", "property": "electric field gradients and quadrupole couplings", "method": {"name": "r²SCAN", "program": "dft", "known_error": "In our tests on 74 crystals, none a known magnet or with a U, 83 quadrupole couplings lay typically 10% from the measured ones, but small ones can be far off, and in four salts with nearly degenerate d orbitals Fe's Mössbauer splittings were mostly 1.6 to 3 times too large."}, "notes": ["The gradients are for atoms at rest. Vzz is the tensor's principal value of largest size. A coupling is the size of eQVzz/h, for the isotope's tabulated quadrupole moment Q (Stone, IAEA, INDC(NDS)-0833, 2021).", "Spin–orbit coupling is left out, which can move the gradients at and beside Hf. In our tests it moved some heavy elements' by next to nothing, and Bi's in Bi₂Se₃ by over half.", "The gradients are those of the magnetic state, whose order, uneven filling of the orbitals or slight distortion can give a site a gradient or an asymmetry that the structure's symmetry forbids. Where it makes a site's atoms differ, the largest is given. An NQR line leaves out the hyperfine field of that order, which would split it.", "The remaining notes are on the crystal's structure and ground state.", "r²SCAN can give a metal moments that are too large, or that the real one lacks, and can choose the wrong order."], "caution": "Some of these results are doubtful; see the notes after them.", "values": {"sites": {"Hf": {"Vzz_1e21_V_per_m2": 9.62, "asymmetry": 0.3, "isotope": "177Hf", "quadrupole_coupling_size_MHz": 784, "highest_NQR_line_MHz": 166}, "Mn": {"Vzz_1e21_V_per_m2": 6.36, "asymmetry": 0.07, "isotope": "55Mn", "quadrupole_coupling_size_MHz": 50.8, "highest_NQR_line_MHz": 15.2}, "Al": {"Vzz_1e21_V_per_m2": 2.17, "asymmetry": 0.64, "Vzz_axis": "at right angles to c", "isotope": "27Al", "quadrupole_coupling_size_MHz": 7.7, "highest_NQR_line_MHz": 2.16}}}, "structure": {"cell": {"a": 4.078, "c": 4.002}, "sites": [["Hf", "1a", 0, 0, 0], ["Mn", "1c", 0.5, 0.5, 0], ["Al", "2e", 0, 0.5, 0.5]], "relaxed_in": "r²SCAN", "starting_structure": "a calculated one from the Alexandria database"}, "ground_state": {"method": "r²SCAN", "program": "dft", "energy_above_hull_meV_per_atom": 83, "magnetic_order": "antiferromagnetic"}, "notes_on_the_results": {"notes": ["By Löwdin's projections, Al's p orbital along the axis of Vzz holds 0.73 electrons, and the two across it 0.86 each on average. These counts move charge from anions to cations, so they compare only between sites with like neighbours, and to about 0.03 electron. In our tests an imbalance of under 0.2 electron followed the gradient poorly.", "At Hf and Mn, a coarser mesh of k-points may change the gradient by up to a quarter, or by 0.04 × 10²¹ V/m² where it is small.", "The remaining notes are on the crystal's structure and ground state.", "In its magnetic order, a distortion strains the crystal by up to 0.3%, which is averaged out in the structure that is given."]}, "run_times": {"this_property": ["r²SCAN single point with electric field gradients, 2 runs (8 atoms, spin-polarised): 50 s (1,440 k-points) and 85 s (2,940 k-points) on 16 vCPUs (Intel Xeon).", "r²SCAN single point (8 atoms, 1,728 k-points, spin-polarised): 73 s on 16 vCPUs (Intel Xeon).", "Together these used 55 vCPU-minutes."]}}